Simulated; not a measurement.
{"formula": "Mg4Pt2Zn", "space_group": "R-3m", "property": "Bader charges", "method": {"name": "r²SCAN, with Bader's analysis of the density", "program": "our DFT code", "known_error": "In our tests on over 100 crystals, our DFT code's and VASP's mean charges of an element differed by 0.01 e in the median, and by about 0.3 e at most, in perchlorates, where our DFT code's match a calculation with all the electrons."}, "notes": ["A Bader charge is not an oxidation state: in a salt it's usually smaller, and in an alloy it also counts how the atoms share the space.", "Our own script averages the atoms' charges, and gives any maximum of the density on a bond between two like atoms of a non-metal or metalloid to those atoms.", "Electrons between the atoms, as in an electride, count as an atom's unless the density has a maximum there.", "The values leave out spin–orbit coupling."], "values": {"mean_charges_e": {"Mg": 1.56, "Pt": -2.93, "Zn": -0.38}, "mean_basin_volumes_Å3": {"Mg": 6.3, "Pt": 39.9, "Zn": 18.4}}, "structure": {"cell": {"a": 4.49, "c": 21.175}, "sites": [["Mg", "6c", 0, 0, 0.1312], ["Mg", "6c", 0, 0, 0.3869], ["Pt", "6c", 0, 0, 0.2579], ["Zn", "3a", 0, 0, 0]], "relaxed_in": "r²SCAN", "starting_structure": "a calculated one from the Alexandria database"}, "ground_state": {"method": "r²SCAN", "program": "our DFT code", "energy_above_hull_meV_per_atom": 30, "magnetic_order": "none"}, "run_times": {"this_property": ["Our DFT code, r²SCAN single point with Bader charges (7 atoms, 864 k-points): 18 s on 4 vCPUs (AMD EPYC)."]}}